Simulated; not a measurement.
{"formula": "ZnInON", "space_group": "Pca2_1", "property": "orbital make-up of the electronic states", "method": {"name": "r²SCAN, with Löwdin's projections of the states", "program": "our DFT code", "known_error": "In our tests on 61 crystals, our DFT code and VASP agreed within 0.05 eV on a centre and 1 point on a share nine times in ten, but another choice of orbitals often changes a share by 10 to 60% of itself, and typically moves a centre by 0.1 eV, or by 0.3 for an early metal's d and 0.7 for a metal's p."}, "notes": ["Our DFT code projects the states on free atoms' orbitals, made orthogonal by Löwdin's method, and our own script averages over energy, so counts and shares are approximate.", "A shell's centre is the mean energy of the middle 80% of its filled states, over all its element's atoms, and its marks are the means around their 10% and 90% points. Its count includes its share of the bonds, so a formally empty shell has one too.", "What a shell has below the lowest energy that is counted, as in the 2s bands of N, O and F, is left out, so its count can be short.", "In our tests against measurement (in arXiv:1505.05245 and arXiv:2007.11150), r²SCAN put the d states of Zn and Cd 1.6 to 3.2 eV too high.", "Energies are from the valence-band top, and states are counted down to −12 eV, or −17 for Zn 3d and In 5s. A shell may have gaps between its marks, so its centre is a mean and needn't be a level. Weight in a distant band can pull a mark far out, and the centre too.", "The shares of the highest filled and the lowest empty state are means over any states that are degenerate with them. Those within 0.3 eV can differ, since a flatter band nearby can outweigh that state.", "These states are calculated without spin–orbit coupling, which would split In 5p.", "The remaining notes are on the crystal's structure and ground state.", "The gap of an oxide of Zn, Cd, In or tetravalent Sn in r²SCAN is often half the real one."], "caution": "Some of these results are doubtful; see the notes after them.", "values": {"filled_shells": {"Zn 3d": {"electrons_per_atom": 9.9, "centre_eV": -5.03, "lower_mark_eV": -5.9, "upper_mark_eV": -2.9}, "In 5s": {"electrons_per_atom": 0.7, "centre_eV": -5.4, "lower_mark_eV": -13.8, "upper_mark_eV": -2.3}, "In 5p": {"electrons_per_atom": 1.0, "centre_eV": -3.43, "lower_mark_eV": -9.4, "upper_mark_eV": -0.9}, "O 2p": {"electrons_per_atom": 5.2, "centre_eV": -3.33, "lower_mark_eV": -5.9, "upper_mark_eV": -1.1}, "N 2p": {"electrons_per_atom": 4.4, "centre_eV": -2.02, "lower_mark_eV": -5.1, "upper_mark_eV": -0.4}}, "shares_within_0.3_eV_of_the_valence_band_top_percent": {"N 2p": 65, "O 2p": 20, "Zn 3d": 7, "In 5p": 3, "the rest": 4}, "shares_within_0.3_eV_of_the_conduction_band_bottom_percent": {"In 5s": 28, "N 2p": 8, "O 2p": 5, "In 5p": 2, "Zn 3d": 1, "the rest": 56}, "shares_of_the_highest_filled_state_percent": {"N 2p": 62, "O 2p": 24, "Zn 3d": 8, "In 5p": 3, "the rest": 4}, "shares_of_the_lowest_empty_state_percent": {"In 5s": 32, "O 2p": 1, "N 2p": 1, "In 5p": 1, "the rest": 65}}, "structure": {"cell": {"a": 5.875, "b": 6.817, "c": 5.464}, "sites": [["Zn", "4a", 0.0842, 0.1222, 0], ["In", "4a", 0.0801, 0.6324, 0.0019], ["O", "4a", 0.0925, 0.1096, 0.6263], ["N", "4a", 0.0721, 0.6387, 0.6116]], "relaxed_in": "r²SCAN", "starting_structure": "a calculated one from the Open Quantum Materials Database"}, "ground_state": {"method": "r²SCAN", "program": "our DFT code", "energy_above_hull_meV_per_atom": 33, "magnetic_order": "none"}, "notes_on_the_results": {"notes": ["At the conduction-band bottom the band is so light that few k-points lie near it, so the shares within 0.3 eV of it may be off by 10 points.", "The rest of the states lies in shells that aren't named, such as most elements' outer s, or in no orbital, as between the atoms. At the conduction-band bottom it is so large that the named shells are a poor description. Most metals' empty p shells aren't projected on, so their neighbours' counts and shares take in part of that weight."]}, "run_times": {"this_property": ["Our DFT code, r²SCAN single point with density of states (16 atoms, 150 k-points, 800-point k-mesh for the density of states): 42 s on 16 vCPUs (AMD EPYC)."]}}